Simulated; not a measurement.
{"molecule": "SiCl2(NMe3)", "what": "The cross section and rate for the ionisation of dichloro(trimethylamine)silicon by electrons, with its polarisability, in the gas", "formula": "C3H9Cl2NSi", "ligands": {"NMe3": "trimethylamine"}, "about": "Each species is calculated as one molecule in vacuum, in its lowest form found. Molecules are chosen to fill series, and some have never been made.", "series": ["The ions of MCl2(NMe3), in the gas", "The ions of SiCl2L (L neutral), in the gas"], "method": {"structure": "The lowest form found of the neutral, a singlet, from starts that the learned potential OrbMol-v2 proposed. It was relaxed in ωB97X-D3(BJ), in PySCF.", "cross_section": "The binary-encounter-Bethe (BEB) model of Kim and Rudd (Phys. Rev. A 50, 3954), a formula with no fitted constant, on the binding and kinetic energies of Hartree–Fock orbitals from PySCF 2.15.1. Those are in def2-TZVP. The level with the largest share (95%) of the orbital that ωB97X-D3(BJ)'s ion lacks is moved to ωB97M-V's vertical ionisation energy, as is any that lies above that, and the others keep Hartree–Fock's energies, which are often too deep. The rates depend strongly on those levels, so they're rougher than the peak. It's the total over all the ions that a collision gives, but leaves out excitation followed by autoionisation. Orbitals of like energies are listed together. Atoms beyond Ne have that basis uncontracted, and SBKJC core potentials, after Huo and Kim (Chem. Phys. Lett. 319, 576). Ionisation from those cores is left out.", "on_G₀W₀'s_levels": "The same sum, on ωB97X-D3(BJ)'s orbitals in that basis, with their binding energies from PySCF's G₀W₀ (density-fitted, by analytic continuation), and with no level moved. Each estimates a band of the photoelectron spectrum, without spin–orbit coupling, though beyond about 20 eV a real band often breaks up into satellites. Levels that DFT puts deeper than 40 eV only keep DFT's energies, and are marked so. A level's make-up is Löwdin's, in the free atoms' orbitals.", "dipole_and_polarisability": "ωB97M-V without its VV10 term, in PySCF, with all electrons in x2c-TZVPPall and diffuse functions. The polarisability is the electronic part alone, from the dipole in small static fields."}, "checks_against_measurements": ["On 13 measured peak cross sections of main-group molecules (etchants, CO2 and halides of Si, Ga, Ge and Sn), BEB on Hartree–Fock's levels is off by a mean of 1.54 Å² (20.6%), and it misses the limits that were set beforehand (20% in values, 50% in their differences, and 85% of those with the right sign). Its mean signed error is -9.8%, and its largest is 3.71 Å². Its differences between related molecules are 38% off, and 10 of the 11 that are clearly not zero have the right sign. On those 13, BEB on G₀W₀'s levels is off by 22.7%, and misses the limits too. On 7 more (alcohols, oxides of nitrogen and C2H2), which are too few to judge, the two are off by 12.5% and 20.6%, or 16.1% and 19.5% with a rough value for SiMe4.", "The rates, and the cross sections away from the peak, aren't checked.", "On 240 measured photoelectron bands up to 20 eV, of 50 small closed-shell molecules with no metal (matched in order), G₀W₀ is off by a mean of 0.24 eV (1.6%) and at most 1.0 eV, which passes the limit of 3% that was set beforehand. On 58 measured first bands of closed shells, many with heavy atoms, G₀W₀ is off by a mean of 0.15 eV (1.3%) and at most 0.5 eV, which passes the limit of 3% that was set beforehand. Radicals' aren't checked.", "On 16 measured polarisabilities (of hydrides, halides, three metallocenes and OsO4), ωB97M-V is off by a mean of 0.31 Å³ (3.6%), which passes the limit of 6% that was set beforehand, as do its trends. It had no case like this one, so this counts as unchecked."], "vertical_ionisation_energy_eV": {"ωB97M-V": 8.18, "PBE0-D3(BJ)": 7.99, "r²SCAN-D4": 7.87, "B2GP-PLYP-D3(BJ)": 8.05, "CCSD(T)": 8.17}, "Hartree–Fock_orbitals_[binding_eV,kinetic_eV,electrons]": [[8.4, 18.1, 2, "moved to the ionisation energy"], [11.4, 24.7, 2], [11.9, 23.9, 2], [12.1, 27.6, 2], [12.8, 21.5, 2], [13.3, 31.0, 2], [13.6, 22.8, 2], [15.0, 34.8, 4], [15.3, 29.9, 2], [16.3, 27.6, 4], [16.7, 19.1, 2], [18.5, 31.4, 4], [20.0, 26.0, 2], [23.6, 37.6, 2], [27.2, 36.8, 4], [28.6, 15.1, 2], [29.3, 13.4, 2], [35.4, 46.2, 2], [307.2, 435.9, 6], [425.9, 602.0, 2]], "BEB_cross_section_Å²": {"10 eV": 0.546, "12 eV": 1.18, "15 eV": 3.16, "20 eV": 7.42, "30 eV": 13.7, "50 eV": 18.7, "70 eV": 19.6, "100 eV": 18.9, "200 eV": 14.7, "500 eV": 8.49, "1000 eV": 5.11}, "its_peak": {"eV": 70, "Å²": 19.6}, "BEB_rate_coefficient_for_Maxwellian_electrons_m³_per_s": {"kT = 2 eV": {"value": 7.3e-16, "with_the_methods'_highest_and_lowest_ionisation_energies": [7.3e-16, 8.6e-16]}, "kT = 3 eV": {"value": 4.8e-15, "with_the_methods'_highest_and_lowest_ionisation_energies": [4.8e-15, 5.3e-15]}, "kT = 5 eV": {"value": 2.8e-14, "with_the_methods'_highest_and_lowest_ionisation_energies": [2.8e-14, 3e-14]}, "kT = 10 eV": {"value": 1.4e-13, "with_the_methods'_highest_and_lowest_ionisation_energies": [1.4e-13, 1.4e-13]}}, "on_G₀W₀'s_levels": {"G₀W₀_levels_[binding_eV,kinetic_eV,electrons,make-up]": [[8.3, 19.6, 2, "33% Si 3p, 33% Si 3s"], [10.6, 24.9, 2, "98% Cl 3p"], [11.1, 24.2, 2, "96% Cl 3p"], [11.2, 28.7, 2, "76% Cl 3p"], [11.9, 21.6, 2, "81% Cl 3p"], [12.4, 30.7, 2, "34% Cl 3p, 24% N 2p"], [12.8, 22.9, 2, "82% Cl 3p"], [14.1, 34.5, 4, "51% C 2p, 30% H 1s"], [14.4, 31.5, 2, "56% C 2p, 37% H 1s"], [15.3, 28.1, 4, "60% C 2p, 34% H 1s"], [15.5, 19.2, 2, "42% Cl 3p, 26% Si 3s"], [17.2, 32.4, 4, "48% C 2p, 22% N 2p"], [18.1, 25.9, 2, "33% C 2p, 28% N 2p"], [21.2, 38.3, 2, "34% H 1s, 25% C 2s"], [24.0, 15.7, 2, "83% Cl 3s"], [24.1, 37.6, 4, "46% C 2s, 29% H 1s"], [24.5, 13.4, 2, "79% Cl 3s"], [30.2, 46.9, 2, "45% N 2s, 23% C 2s"], [281.1, 435.5, 6, "99% C 1s", "DFT's"], [394.7, 601.5, 2, "100% N 1s", "DFT's"]], "BEB_cross_section_Å²": {"10 eV": 0.49, "12 eV": 1.4, "15 eV": 3.96, "20 eV": 8.97, "30 eV": 16.0, "50 eV": 21.3, "70 eV": 22.1, "100 eV": 21.1, "200 eV": 16.2, "500 eV": 9.29, "1000 eV": 5.57}, "its_peak": {"eV": 68, "Å²": 22.1}, "BEB_rate_coefficient_for_Maxwellian_electrons_m³_per_s": {"kT = 2 eV": 8.2e-16, "kT = 3 eV": 5.7e-15, "kT = 5 eV": 3.4e-14, "kT = 10 eV": 1.6e-13}, "agreement": "Its first level, at 8.26 eV, is 1% above ωB97M-V's vertical ionisation energy. Its peak is 12% above that on Hartree–Fock's levels, and its rate at kT = 3 eV is 18% above theirs."}, "in_ωB97M-V": {"dipole_moment_D": 6.07, "mean_polarisability_Å³": 15.9}, "atoms_in_ωB97X-D3(BJ)_Å": "Si 0.000 0.000 0.000; Cl 1.404 1.568 -0.371; Cl 0.592 -0.528 1.985; C 1.104 -1.170 -2.329; N 1.178 -1.440 -0.876; C 2.590 -1.490 -0.442; C 0.509 -2.725 -0.576; H 1.608 -0.219 -2.544; H 0.049 -1.090 -2.627; H 1.587 -1.986 -2.891; H 3.066 -0.526 -0.656; H 2.627 -1.673 0.639; H 3.115 -2.298 -0.979; H 0.991 -3.542 -1.137; H -0.550 -2.655 -0.862; H 0.575 -2.921 0.501", "run_times": ["ωB97X-D3(BJ) relaxations of a neutral species, with its vibrations, and its single points in four functionals and with spin–orbit coupling, and its ions at that structure, its Hartree–Fock orbitals and its dipole in small fields, in PySCF (16 atoms): 587 s on 8 vCPUs (Intel Xeon).", "ωB97X-D3(BJ) single points of a neutral and its cation, with the neutral's Hartree–Fock orbitals and G0W0 levels, in PySCF (16 atoms): 185 s on 8 vCPUs (AMD EPYC)."]}